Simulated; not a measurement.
{"material": "bilayer LiPH₂O₂", "family": "bilayers of layered halides, oxides and other crystals", "design": {"layer": "LiPH2O2"}, "joint": "bilayer LiPH₂O₂", "method": "Two layers in vacuum, at 0 K, with their atoms and lattice relaxed in r²SCAN+rVV10 (PAW, 500 eV, and 700 eV for the lattice). They are also pressed up to 1.2 Å closer and relaxed again, and the lower minimum is kept. Stiffnesses are those between the layers' centres of mass, with each plane of atoms free to move as a whole, and that for shear is the mean of two directions. The parted layers keep the joint's lattice. Where a crystal has two unlike gaps that alternate, only one is calculated. Band gaps are found on a k-mesh, where any spin–orbit shift is r²SCAN's, and any shift to HSE06 is interpolated from a mesh that may be coarser. Energies and forces have no spin–orbit coupling or dipole correction. No other stacking, magnetic order or charge-density wave is sought.", "check_against_measurements": {"summary": "The gap was compared with those of 43 bulk crystals (Crystallography Open Database), 36 of them with halogens outermost. On the 40 that gave a value it was 0.02 Å too wide on average, and 0.11 Å off in a change between two of them, against 1.0 Å for predicting none. Only three had gaps under 2 Å, which came out about 0.16 Å too narrow, and without them the error is 0.09 Å against 0.46. All but one had at most 8 atoms in a layer's cell, as only half of the list does. The comparison leaves out hydroxides, which are unchecked, and five layers with pnictogens outermost that had been compared earlier, one of which was 1.1 Å wider than its bulk crystal. The stiffnesses were compared with 13 crystals' each, nearly all from a bulk crystal's elastic constants or vibrations, which needn't be a bilayer's. A change in the shear stiffness was off by a factor of 2.3, against 2.7 for predicting none, and one in the normal stiffness by a factor of 2.6, which is no better than predicting none. Without that same pnictogen the factors are 1.5 and 1.9. The work of separation is unchecked.", "properties": {"gap between the layers": {"bar": "met", "least_change_taken_as_resolved": "0.35 Å"}}, "failed": {"normal stiffness": "an error in a change of 0.96 in the logarithm, against a bar of 0.25 and 0.88 for predicting no change"}}, "start": "The layers began as they lie in a measured crystal, of space group 12 (the Crystallography Open Database's entry 2014097; Naumov et al., Acta Crystallographica C, 2004). Their gap began at 1.01 Å. Once relaxed, they were pressed 1.2 Å closer and relaxed again, which led to the same energy, within 0.002 J/m².", "spins": "The calculation has no spin polarisation.", "k_mesh": [12, 12], "values": {"normal_stiffness_GPa_per_nm": 30.5, "breathing_mode_per_cm": 40.3, "breathing_mode_share_of_rigid_motion": 0.88, "shear_stiffness_GPa_per_nm": 25.9, "shear_modes_per_cm": [15.0, 53.7], "gap_between_outermost_nuclei_angstrom": 0.871, "nearest_atoms": "H–H", "nearest_distance_angstrom": 2.42, "work_of_separation_J_per_m2": 0.158, "rigid_pull_angstrom_and_J_per_m2": [[-0.359, 0.0316], [-0.179, 0.0065], [0.001, 0.0], [0.181, 0.0046], [0.361, 0.0152], [0.541, 0.0287], [0.721, 0.0432], [0.901, 0.0576], [1.081, 0.0709]], "one_layer_as_it_lies_in_the_joint": {"method": "HSE06 without spin–orbit coupling", "band_gap_eV": 6.67}, "bilayer": {"method": "HSE06 without spin–orbit coupling", "band_gap_eV": 6.62}}, "structure_before_relaxing": {"lattice_angstrom": [[5.311, 0.0, 0.0], [-2.6555, 4.678, 0.0], [0.0, 0.0, 25.92]], "symbols": ["Li", "P", "O", "P", "O", "Li", "O", "O", "H", "H", "H", "H", "Li", "P", "O", "P", "O", "Li", "O", "O", "H", "H", "H", "H"], "positions_angstrom": [[1.329, 0.0, 9.853], [2.656, 2.335, 8.187], [2.656, 3.594, 8.962], [0.0, 2.343, 11.519], [0.0, 3.652, 10.82], [3.982, 0.0, 9.853], [0.0, 1.084, 10.745], [2.656, 1.026, 8.886], [1.684, 2.378, 7.25], [3.627, 2.378, 7.25], [0.972, 2.3, 12.457], [-0.972, 2.3, 12.457], [1.329, 2.05, 16.067], [2.656, 4.385, 14.401], [0.0, 0.966, 15.175], [0.0, 4.393, 17.733], [2.656, 1.024, 17.034], [3.982, 2.05, 16.067], [0.0, 3.134, 16.958], [2.656, 3.077, 15.1], [1.684, 4.428, 13.463], [-1.684, 4.428, 13.463], [0.972, 4.35, 18.67], [-0.972, 4.35, 18.67]], "layer": [0, 0, 0, 0, 0, 0, 0, 0, 0, 0, 0, 0, 1, 1, 1, 1, 1, 1, 1, 1, 1, 1, 1, 1]}, "structure": {"lattice_angstrom": [[5.2588, 0.0, 0.0], [-2.6294, 4.6762, 0.0], [0.0, 0.0, 25.92]], "symbols": ["Li", "P", "O", "P", "O", "Li", "O", "O", "H", "H", "H", "H", "Li", "P", "O", "P", "O", "Li", "O", "O", "H", "H", "H", "H"], "positions_angstrom": [[1.315, -0.061, 9.951], [2.629, 2.266, 8.258], [2.629, 3.538, 9.063], [0.0, 2.286, 11.649], [0.0, 3.606, 10.921], [3.943, -0.061, 9.951], [0.0, 1.013, 10.84], [2.629, 0.949, 8.987], [1.52, 2.292, 7.382], [3.738, 2.292, 7.382], [1.109, 2.254, 12.524], [-1.109, 2.254, 12.524], [1.315, 2.111, 15.968], [2.629, 4.44, 14.27], [0.0, 1.036, 15.079], [0.0, 4.459, 17.661], [2.629, 1.1, 16.932], [3.943, 2.111, 15.968], [0.0, 3.187, 16.856], [2.629, 3.119, 14.998], [1.52, 4.471, 13.395], [-1.52, 4.471, 13.395], [1.109, 4.434, 18.537], [-1.109, 4.434, 18.537]], "layer": [0, 0, 0, 0, 0, 0, 0, 0, 0, 0, 0, 0, 1, 1, 1, 1, 1, 1, 1, 1, 1, 1, 1, 1]}, "run_times": ["r²SCAN+rVV10 relaxation of the lattice in the DFT code, 2 runs (24 atoms): 134 to 183 s each on 16 vCPUs (AMD EPYC).", "r²SCAN+rVV10 relaxation, 3 runs (12 to 24 atoms): 10 to 78 s each on 16 vCPUs (AMD EPYC).", "r²SCAN+rVV10 single points, 15 runs (24 atoms): 46 to 648 s each on 16 vCPUs (AMD EPYC, Intel Xeon).", "r²SCAN+rVV10 band edges, 4 runs (12 to 24 atoms): 8 to 14 s each on 16 vCPUs (AMD EPYC).", "HSE06 band edges, 2 runs (12 to 24 atoms): 150 to 159 s each on 16 vCPUs (AMD EPYC)."]}